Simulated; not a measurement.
{"formula": "NaLi3Pa2Se6", "space_group": "C2/m", "property": "relaxed structure and formation energy", "method": {"name": "r²SCAN", "program": "dft", "known_error": "On compounds of Pa to Cm in our tests, with or without rVV10, it missed over 50 measured formation enthalpies by 0.07 to 0.08 eV per atom and 147 volumes by 2.2% on average. Its competing phases and elements may have used any of our builds. Put on one zero, their energies agreed within 0.13 meV per atom in nine of ten, but about one magnetic run in fifty ended in another state."}, "notes": ["A learned potential took the relaxation's first steps, and DFT finished it. No distortion of lower symmetry was looked for, except any that an order of spins or orbitals brings, so the crystal may be unstable against one.", "The values with spin–orbit coupling rest on a further run, with no atom moved and the spins started along c. All the others leave it out. With Pa to Cm we haven't tested the coupling's effect on the formation energy against measurement, and it can differ much between functionals and between programs.", "The hull is built from a list of measured and predicted phases of these elements, in the same method. Most of those were relaxed by a learned potential and then loosely by DFT, which in a few left the potential's cell as it was.", "In our tests the cohesive energies of Th to Cm missed by up to 1 eV per atom.", "A label such as Li1 counts that element's sites, in the structure's order.", "The formation energy is relative to bcc Na, bcc Li, tetragonal Pa and trigonal Se.", "Our list of phases has no other structure of this formula, so none was compared.", "Few compounds of Pa have been made, so a missing competing phase is likelier than usual.", "A partly filled 5f shell has several states in r²SCAN, and a calculation can end in one that is up to 0.1 eV per atom above the lowest, with another gap and another ranking of the magnetic orders.", "The moments on protactinium are the spins alone, without the orbital moment, which opposes the spin and is usually as large or larger. The real moments on protactinium, and their order, may be quite different, or they may vanish.", "Protactinium has no stable isotope, so this crystal is radioactive.", "Its gap is called direct or indirect in the zone of the magnetic cell, which is twice as large as the crystal's primitive cell and folds its bands. r²SCAN puts the filled 5f levels of protactinium too high and the empty ones too low, so the real gap may be much wider than r²SCAN's.", "With spin–orbit coupling a gap in r²SCAN is usually too narrow, so it needn't be nearer the real one than the gap without.", "r²SCAN can choose the wrong magnetic order, or give one to a crystal that really has none."], "caution": "Some of these results are doubtful; see the notes after them.", "structure": {"cell": {"a": 17.386, "b": 4.174, "c": 8.183, "beta": 101.97}, "sites": [["Na", "2a", 0, 0, 0], ["Li", "2c", 0, 0, 0.5], ["Li", "4i", 0.3412, 0, 0.164], ["Pa", "4i", 0.3425, 0, 0.6791], ["Se", "4i", 0.1685, 0, 0.5759], ["Se", "4i", 0.1747, 0, 0.0913], ["Se", "4i", 0.5018, 0, 0.7376]], "relaxed_in": "r²SCAN", "before_relaxation": {"source": "a calculated one from the Alexandria database", "space_group": "C2/m", "cell": {"a": 17.393, "b": 4.084, "c": 8.203, "beta": 102.06}, "sites": [["Na", "2a", 0, 0, 0], ["Li", "2c", 0, 0, 0.5], ["Li", "4i", 0.3395, 0, 0.1656], ["Pa", "4i", 0.3401, 0, 0.6752], ["Se", "4i", 0.1688, 0, 0.5804], ["Se", "4i", 0.1745, 0, 0.0894], ["Se", "4i", 0.4996, 0, 0.7334]]}}, "values": {"formation_energy_eV_per_atom": -1.531, "energy_above_hull_meV_per_atom": 42, "cohesive_energy_eV_per_atom": 4.34, "band_gap_eV": 0.64, "gap_is_direct": false, "least_direct_gap_eV": 0.65, "density_g_per_cm3": 5.6, "volume_Å3_per_atom": 24.2, "magnetic_order": "antiferromagnetic", "kind_of_order_is_decided_in_this_method": true, "net_moment_μB_per_formula_unit": 0.0, "formation_energy_with_spin_orbit_eV_per_atom": -1.529, "band_gap_with_spin_orbit_eV": 0.49, "dimensions_of_bonding": 3, "is_polar": false, "nearest_neighbours_Å": {"Li–Se": 2.68, "Pa–Se": 2.71, "Na–Se": 2.97}, "neighbours": {"Na": "6 Se (2 at 2.97 and 4 at 3.00 Å) [NaSe₆ octahedron]", "Li1": "6 Se (4 at 2.85 and 2 at 2.87 Å) [LiSe₆ octahedron, angles 86 to 94°]", "Li2": "6 Se at 2.68 to 3.01 Å [LiSe₆ octahedron, uneven bonds, angles 85 to 99°]", "Pa": "6 Se at 2.71 to 2.97 Å [PaSe₆ octahedron, angles 83 to 97°]", "Se1": "3 Li (1 at 2.87 and 2 at 3.01 Å) and 3 Pa (2 at 2.93 and 1 at 2.97 Å)", "Se2": "3 Li (1 at 2.83 and 2 at 2.92 Å), 2 Pa at 2.87 Å and 1 Na at 2.97 Å", "Se3": "3 Li (1 at 2.68 and 2 at 2.85 Å), 1 Pa at 2.71 Å and 2 Na at 3.00 Å"}, "shortest_distances_of_other_pairs_Å": {"Na–Li": 3.91, "Li–Pa": 3.96, "Na–Pa": 3.97}, "lowest_mixture_of_other_formulas": [{"formula": "Li2PaSe3", "space_group": "Fddd", "share_of_atoms": 0.75, "formation_energy_eV_per_atom": -1.561, "structure_is_by_analogy": true}, {"formula": "Na2PaSe3", "space_group": "C2/m", "share_of_atoms": 0.25, "formation_energy_eV_per_atom": -1.61, "structure_is_from": "OQMD"}], "energy_above_that_mixture_meV_per_atom": 42}, "notes_on_the_results": {"notes": ["Through its 6 Se, Na shares edges with 2 Na, 6 Li and 4 Pa, and corners with 6 Li. Through its 6 Se, Li1 shares edges with 2 Na, 6 Li and 4 Pa, and corners with 4 Na and 2 Pa. Through its 6 Se, Li2 shares edges with 2 Na, 6 Li and 4 Pa, and corners with 1 Na and 5 Pa. Through its 6 Se, Pa shares edges with 2 Na, 6 Li and 4 Pa, and corners with 6 Li.", "Against the structure on which the magnetic orders were first compared, the lowest one's relaxation strains the crystal by up to 2.9% and shifts atoms by up to 0.05 Å.", "Spin–orbit coupling changes the gap by at most a third, and on average narrows the direct gaps by under a third of the least one, so the bands are taken not to be inverted by it. Its band edges weren't searched for again with spin–orbit coupling, so its gap with that may be too wide."]}, "run_times": {"relaxation_and_ground_state": ["The learned potential PET-MAD, first guess at the structure, which DFT may not use (12 atoms): 10 s on 4 vCPUs (Intel Xeon).", "r²SCAN single point, 2 runs (12 atoms): 23 s (135 k-points, light settings) and 28 s (36 k-points, spin-polarised) on 4 vCPUs (Intel Xeon).", "r²SCAN single point, 19 runs (spin-polarised): from 6 s (12 atoms, 144 k-points, light settings) to 69 s (24 atoms, 72 k-points, light settings) on 16 vCPUs, summing to 9.1 min.", "r²SCAN relaxation, 2 runs (spin-polarised, 7 steps): 20 s (12 atoms, 162 k-points) and 1.9 min (24 atoms, 36 k-points) on 16 vCPUs.", "r²SCAN single point with band energies, 3 runs (24 atoms, spin-polarised): from 35 s (18 k-points, bands at 14 k-points) to 2.7 min (75 k-points, bands at 151 k-points) on 16 vCPUs (Intel Xeon), summing to 5.5 min.", "r²SCAN+SOC single point with band energies (24 atoms, 18 k-points, bands at 14 k-points): 45 s on 16 vCPUs (AMD EPYC).", "Together these used 4.8 vCPU-hours."]}}